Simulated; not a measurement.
{"formula": "Cu2SbCl6", "space_group": "C2", "property": "relaxed structure and formation energy", "method": {"name": "r²SCAN+U+rVV10 (U = 3 eV on Cu)", "program": "dft", "known_error": "On oxides, oxysalts and halides of mono- and divalent Cu in our tests, each left out of the fit of its elements' energies, it missed measured formation enthalpies by 0.02 eV per atom on average. Its competing phases and elements may have used any of our builds. Put on one zero, their energies agreed within 0.13 meV per atom in nine of ten, but about one magnetic run in fifty ended in another state."}, "notes": ["DFT took every step of the relaxation. No distortion of lower symmetry was looked for, except any that an order of spins or orbitals brings, so the crystal may be unstable against one.", "The values with spin–orbit coupling rest on a further run, with no atom moved and the spins started along c. All the others leave it out.", "The hull is built from a list of measured and predicted phases of these elements, in the same method. Most of those were relaxed by a learned potential and then loosely by DFT, which in a few left the potential's cell as it was.", "The energies of the metals with a U, and of O₂, F₂ and Cl₂, each have a shift that is fitted to measured formation enthalpies.", "A label such as Cu1 counts that element's sites, in the structure's order.", "The formation energy is relative to Cu's fitted energy, rhombohedral Sb and Cl₂'s fitted energy.", "Our list of phases has no other structure of this formula, so none was compared.", "In our tests on five chlorides and bromides, the gap in r²SCAN with a U was up to 1.5 eV too narrow.", "r²SCAN+U+rVV10 can choose the wrong magnetic order, or give one to a crystal that really has none."], "caution": "Some of these results are doubtful; see the notes after them.", "values": {"formation_energy_eV_per_atom": -0.782, "energy_above_hull_meV_per_atom": 80, "band_gap_eV": 0.24, "gap_is_direct": false, "least_direct_gap_eV": 0.26, "density_g_per_cm3": 3.47, "volume_Å3_per_atom": 24.56, "magnetic_order": "ferromagnetic", "kind_of_order_is_decided_in_this_method": false, "net_moment_μB_per_formula_unit": 1.0, "formation_energy_with_spin_orbit_eV_per_atom": -0.778, "band_gap_with_spin_orbit_eV": 0.24, "dimensions_of_bonding": 3, "is_polar": true, "nearest_neighbours_Å": {"Cu–Cl": 2.17, "Sb–Cl": 2.44}, "neighbours": {"Cu1 and Cu2": "4 Cl at 2.17 to 2.43 Å [CuCl₄, with angles of 93 to 135°]", "Sb1 and Sb2": "6 Cl (4 at 2.44 to 2.68 and 2 at 3.05 Å)", "Cl1 and Cl2": "1 Cu at 2.42 to 2.43 Å and 1 Sb at 2.44 to 2.45 Å (Cu–Cl–Sb 118 to 119°)", "Cl3 and Cl6": "1 Cu at 2.33 to 2.42 Å and 2 Sb (1 at 2.68 and 1 at 3.05 Å)", "Cl4 and Cl5": "2 Cu at 2.17 to 2.22 Å (102 to 119° apart)"}, "shortest_distances_of_other_pairs_Å": {"Cu–Cu": 3.39}, "lowest_mixture_of_other_formulas": [{"formula": "SbCl3", "space_group": "Pnma", "share_of_atoms": 0.444, "formation_energy_eV_per_atom": -1.015, "structure_is_from": "the Materials Project"}, {"formula": "CuCl2", "space_group": "C2/m", "share_of_atoms": 0.333, "formation_energy_eV_per_atom": -0.754, "structure_is_from": "the Materials Project"}, {"formula": "CuCl", "space_group": "F-43m", "share_of_atoms": 0.222, "formation_energy_eV_per_atom": -0.718, "structure_is_from": "the Materials Project"}], "energy_above_that_mixture_meV_per_atom": 80}, "structure": {"cell": {"a": 12.167, "b": 11.275, "c": 6.555, "beta": 100.55}, "sites": [["Cu", "4c", 0.1645, 0, 0.1021], ["Cu", "4c", 0.184, 0.871, 0.5742], ["Sb", "2a", 0, 0.325, 0], ["Sb", "2b", 0, 0.5545, 0.5], ["Cl", "4c", 0.1177, 0.6993, 0.3637], ["Cl", "4c", 0.1214, 0.1752, 0.8897], ["Cl", "4c", 0.1238, 0.3376, 0.3818], ["Cl", "4c", 0.1262, 0.8554, 0.876], ["Cl", "4c", 0.1289, 0.0361, 0.4087], ["Cl", "4c", 0.1364, 0.5288, 0.8668]], "relaxed_in": "r²SCAN+U+rVV10 (U = 3 eV on Cu)", "before_relaxation": {"source": "a calculated one from the Alexandria database", "space_group": "C2/c", "cell": {"a": 14.268, "b": 12.842, "c": 7.133, "beta": 113.61}, "sites": [["Cu", "8f", 0.2171, 0.0367, 0.2973], ["Sb", "4e", 0, 0.3984, 0.25], ["Cl", "8f", 0.1073, 0.278, 0.1758], ["Cl", "8f", 0.1267, 0.0055, 0.9661], ["Cl", "8f", 0.1292, 0.4028, 0.6552]]}}, "notes_on_the_results": {"notes": ["The crystal's relaxation began in space group C2/c with 18 atoms in the primitive cell, and didn't keep that symmetry.", "Through its 4 Cl, each Cu shares corners with 2 Cu (Cu–Cl–Cu 102 to 119°) and 3 Sb. Through its 6 Cl, each Sb shares edges with 2 Sb, and corners with 6 Cu.", "The magnetic order is undecided, since the lowest states are too close to rank with confidence.", "The gap depends on the order: in r²SCAN+U+rVV10 and on the same k-points, another state, with opposed spins and no net moment, has a gap that is 0.06 eV wider.", "Occupations of the d shells' natural orbitals, out of 1 for each spin, with U = 3 eV on Cu: Cu1, majority 1.00 × 2, 0.99 × 3 and minority 1.00 × 2, 0.99 × 2, 0.67; Cu2, majority 1.00 × 2, 0.99 × 3 and minority 1.00, 0.99 × 3, 0.73.", "The electrons with a U may settle in several states, and this is the lowest that a search found in this cell.", "The band gap is indirect, from the zone-boundary point k = (1, 0, −0.5) to the zone-boundary point k = (0.5, 0.5, −0.5). Both edges of the gap belong to the minority spin. The least direct gap within one spin lies at the zone-boundary point k = (1, 0, −0.5). Here k is in the reciprocal axes of the conventional cell.", "Spin–orbit coupling changes the gap by at most a third, and on average narrows the direct gaps by under a third of the least one, so the bands are taken not to be inverted by it."]}, "run_times": {"relaxation_and_ground_state": ["The learned potential PET-MAD, first guess at the structure, which DFT may not use (18 atoms): 15 s on 4 vCPUs (Intel Xeon).", "r²SCAN+U+rVV10 single point, 100 runs: from 5 s (18 atoms, 18 k-points, spin-polarised) to 9.6 min (36 atoms, 120 k-points, spin-polarised) on 16 vCPUs, summing to 76 min.", "r²SCAN+U+rVV10 single point, 4 runs (18 atoms, light settings): from 15 s to 35 s (both of those: 30 k-points) on 4 vCPUs, summing to 1.7 min.", "r²SCAN+U+rVV10 search for the lowest filling of the orbitals, 6 runs (spin-polarised, light settings): from 52 s to 15 min (both of those: 18 atoms, 9 k-points) on 4 vCPUs, summing to 46 min.", "r²SCAN+U+rVV10 relaxation, 8 runs (spin-polarised): from 19 s (18 atoms, 40 k-points, 2 steps) to 4.2 min (36 atoms, 3×3×3 k-mesh, 23 steps) on 16 vCPUs, summing to 11 min.", "r²SCAN+U+rVV10 single point (18 atoms, 48 k-points, spin-polarised, light settings): 2.1 min on 16 vCPUs (Intel Xeon).", "r²SCAN+U+rVV10 single point with band energies, 3 runs (18 atoms, spin-polarised): from 12 s (30 k-points, bands at 16 k-points) to 2.4 min (90 k-points, bands at 92 k-points) on 16 vCPUs, summing to 3.2 min.", "r²SCAN+U+rVV10+SOC single point with band energies, 2 runs (18 atoms, 30 k-points): 77 s (bands at 16 k-points) and 2.3 min (with a search for the band edges over many further k-points) on 16 vCPUs (Intel Xeon).", "Together these used 29 vCPU-hours."]}}